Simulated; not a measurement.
{"material": "YCu₂ on BAs(110)", "family": "metallic compounds on III–V and II–VI semiconductors", "design": {"semiconductor": "BAs", "face": "(110)", "contact": "YCu2"}, "name": "YCu₂ on BAs(110)", "semiconductor": "BAs", "semiconductor_face": "(110)", "contact": "YCu2", "contact_structure": "relaxed from COD 2310298", "contact_space_group": "Imma", "spin": "none, so any magnetic order is left out", "terminating_element": null, "segregated_element": null, "method": "Periodic cells of alternating semiconductor and contact, each with two interfaces and its own orientation of the contact, which takes the strain. The learned potential PET-MAD chose each cell's endings and arrangement. Our DFT code then relaxed all but the semiconductor's middle in r²SCAN (PAW, 480 eV). A barrier joins r²SCAN's Fermi level to the bulk's HSE06 band edges through the electrostatic potential in that middle, with spin–orbit coupling in the valence edge. It and the interface energy are means of the cell's two interfaces. The interface energy is against the bulk semiconductor and the strained contact, whose strain energy is the learned potential's, at the chemical potentials given, and against the pure element for any added atoms. A relaxation has settled once its forces are under 0.12 eV/Å and the next step promises under 0.03 eV, or once they are under 0.35 eV/Å and two steps have gained under 0.03 eV.", "check_against_measurements": {"summary": "This method failed its comparison with measurements on such contacts. Against 47 published barriers of cleanly laid contacts on III–V crystals, nearly all pure metals and two on an antimony-covered face, it was 0.30 eV off (root mean square), and 0.19 eV too low on average. The difference between two contacts on one crystal was 0.22 eV off, which is worse than the 0.17 eV of predicting none, though the difference between two semiconductors under one metal did beat that. These compounds, the ordered alloys and interface energies are unchecked. So these values are this method's, and aren't known to be a real contact's.", "properties": {}}, "notes": ["arsenic's chemical potential is against its layers as r²SCAN relaxed them, which lie much further apart than in grey arsenic", "every interface is clean and at 0 K; the search lets the outer 3 to 4 Å of each crystal mix, which for a reactive metal can take up most or all of the contact, as that may be only 11 Å thick", "the search is short and can miss the lowest arrangement, and the barriers have no image lowering or band bending", "the k-mesh is shifted to leave out the zone's centre, so states at a band's very edge aren't sampled; a negative barrier means that the Fermi level lies in the band, and its size is rough", "VASP supplied the band edges' small steps from the k-mesh to the true extrema, and the spin–orbit shift"], "caution": "Some of these results are doubtful; see the notes after them.", "electron_barrier_eV": 1.53, "hole_barrier_eV": 0.23, "hse06_band_gap_eV": 1.76, "interface_energy_J_per_m2": -0.37, "values_are": "means over the cells", "cells_without_a_result": 0, "barrier_standard_error_eV": 0.14, "barrier_standard_error_is": "from the 0.14 eV by which such a contact's cells usually scatter", "chemical_potentials_against_the_elements_eV": {"B": -0.1, "As": -0.1, "Y": -0.39, "Cu": -0.19}, "cells": [{"contact_face": "(011)", "contact_strains_percent": [5.7, -4.0], "area_angstrom2": 64.8, "formula": "As52B47Cu28Y19", "electron_barrier_eV": 1.53, "hole_barrier_eV": 0.23, "interface_energy_J_per_m2": -0.37, "rough_electron_barriers_at_the_semiconductors_upper_and_lower_faces_from_the_field_in_its_middle_eV": [1.6, 1.46], "k_mesh": [4, 4, 1], "largest_force_eV_per_angstrom": 0.082, "relaxation_settled": true, "thickest_mixed_layer_angstrom": 2.8, "contact_atoms": 47, "contact_atoms_over_3.6_angstrom_from_the_semiconductors": 23, "structure_from_the_learned_potential": {"lattice_angstrom": [[6.769, 4.786, 0.0], [-6.769, 4.786, 0.0], [3.088, -0.993, 35.406]], "species": ["Cu", "Cu", "Cu", "Cu", "Cu", "Y", "Cu", "Y", "Y", "Cu", "As", "As", "Y", "B", "Y", "Y", "As", "B", "Y", "As", "B", "As", "B", "B", "As", "As", "As", "B", "As", "As", "B", "B", "As", "B", "As", "B", "B", "As", "B", "As", "B", "As", "B", "As", "B", "As", "B", "As", "B", "As", "B", "As", "B", "As", "B", "As", "B", "As", "B", "As", "B", "As", "B", "As", "B", "As", "B", "As", "B", "As", "B", "As", "B", "As", "B", "As", "B", "As", "B", "As", "B", "As", "B", "As", "B", "As", "B", "As", "B", "As", "B", "As", "B", "B", "B", "As", "B", "As", "As", "As", "As", "B", "B", "As", "As", "As", "B", "B", "B", "Y", "As", "As", "As", "Y", "Y", "Cu", "Cu", "Cu", "As", "Y", "Y", "Y", "Cu", "Cu", "Cu", "Cu", "Cu", "Cu", "Cu", "Cu", "Cu", "Cu", "Cu", "Cu", "Y", "Y", "Y", "Y", "Y", "Y", "Cu", "Cu", "Cu", "Cu", "Cu", "Cu"], "cartesian_positions_angstrom": [[0.538, 5.508, -14.702], [5.004, 5.528, -14.77], [-4.053, 5.498, -14.795], [-1.67, 6.556, -14.427], [2.79, 6.353, -14.035], [2.629, 3.407, -14.089], [0.422, 1.545, -13.998], [-1.712, 3.7, -13.852], [0.628, 8.3, -13.712], [-1.78, 6.514, -12.125], [-3.704, 2.894, -11.955], [0.431, 2.996, -11.971], [4.612, 5.185, -11.829], [2.419, 3.712, -11.663], [-4.416, 5.725, -11.12], [0.849, 5.821, -11.076], [-0.054, 8.504, -10.348], [-1.721, 7.187, -10.193], [-1.705, 3.58, -9.885], [3.262, 3.428, -9.916], [-3.411, 4.885, -8.513], [5.067, 5.89, -8.511], [0.05, 4.872, -8.494], [0.004, 9.513, -8.452], [1.741, 6.029, -8.443], [1.643, 1.214, -8.432], [-1.66, 6.087, -8.42], [3.339, 4.742, -8.335], [-3.372, 3.62, -6.84], [-0.008, 3.609, -6.837], [-1.697, 2.384, -6.818], [1.714, 7.197, -6.759], [0.019, 8.36, -6.76], [1.674, 2.403, -6.75], [3.378, 3.568, -6.683], [-1.682, 7.206, -6.692], [-3.38, 4.791, -5.09], [1.701, 5.994, -5.074], [0.003, 0.004, -5.079], [-1.684, 5.971, -5.06], [0.003, 4.786, -5.09], [-1.69, 1.205, -5.088], [3.384, 4.798, -5.048], [-5.085, 5.985, -5.073], [-1.692, 7.18, -3.384], [-3.384, 3.59, -3.384], [1.692, 2.393, -3.384], [0.0, 8.376, -3.384], [1.692, 7.18, -3.384], [0.0, 3.59, -3.384], [-1.692, 2.393, -3.384], [3.384, 3.59, -3.384], [-6.769, 4.786, -1.692], [-1.692, 5.983, -1.692], [3.384, 4.786, -1.692], [-5.077, 5.983, -1.692], [-3.384, 4.786, -1.692], [1.692, 5.983, -1.692], [0.0, 4.786, -1.692], [-1.692, 1.197, -1.692], [1.692, 2.393, 0.0], [0.0, 8.376, 0.0], [-1.692, 2.393, 0.0], [3.384, 3.59, 0.0], [-1.692, 7.18, 0.0], [-3.384, 3.59, 0.0], [1.692, 7.18, 0.0], [0.0, 3.59, 0.0], [3.384, 4.786, 1.692], [-5.077, 5.983, 1.692], [0.0, 4.786, 1.692], [-1.692, 1.197, 1.692], [-6.769, 4.786, 1.692], [-1.692, 5.983, 1.692], [-3.384, 4.786, 1.692], [1.692, 5.983, 1.692], [-1.692, 2.393, 3.384], [3.384, 3.59, 3.384], [1.692, 7.18, 3.384], [0.0, 3.59, 3.384], [1.692, 2.393, 3.384], [0.0, 8.376, 3.384], [-1.692, 7.18, 3.384], [-3.384, 3.59, 3.384], [-0.009, 4.786, 5.091], [-1.688, 1.2, 5.064], [-3.39, 4.776, 5.085], [1.684, 5.977, 5.072], [3.386, 4.801, 5.076], [-5.075, 5.988, 5.077], [0.003, -0.001, 5.084], [-1.7, 5.986, 5.067], [1.723, 2.463, 6.724], [-1.698, 7.193, 6.731], [-1.686, 2.378, 6.751], [-0.001, 8.356, 6.772], [1.664, 7.142, 6.774], [3.405, 3.611, 6.771], [-3.41, 3.548, 6.782], [-0.02, 3.591, 6.81], [-1.677, 1.2, 8.441], [-6.745, 4.819, 8.408], [-3.413, 4.796, 8.398], [-1.769, 6.063, 8.418], [1.618, 1.344, 8.449], [1.634, 5.965, 8.502], [3.38, 4.806, 8.454], [-0.12, 4.808, 8.51], [-4.121, 4.898, 9.91], [-3.329, 2.416, 10.354], [0.735, 8.843, 10.285], [-0.577, 3.978, 10.449], [3.506, 4.111, 10.473], [-1.13, 6.891, 11.089], [1.465, 2.109, 11.288], [5.632, 5.117, 11.486], [1.396, 5.071, 11.45], [-3.089, 4.958, 11.657], [-3.244, 2.957, 13.117], [3.534, 4.355, 13.395], [-5.798, 4.354, 13.492], [-0.685, 4.356, 13.453], [-3.238, 6.243, 13.651], [-1.081, 1.526, 13.643], [1.348, 6.322, 13.571], [-0.997, 7.104, 14.279], [1.282, 2.306, 14.37], [3.45, 6.623, 15.121], [1.429, 4.552, 15.527], [5.649, 4.507, 15.566], [-3.258, 4.322, 15.433], [-5.464, 5.27, 16.343], [-1.021, 5.207, 16.273], [3.535, 5.15, 16.841], [-3.203, 7.126, 16.427], [1.021, 7.239, 16.494], [-0.859, 2.397, 16.514], [1.271, 4.315, 18.473], [5.723, 4.392, 18.608], [-3.226, 4.312, 18.537], [3.467, 6.287, 18.971], [1.269, 1.437, 18.668], [-0.997, 6.235, 18.54], [-3.28, 7.117, 19.412], [1.22, 7.285, 19.341], [-0.953, 2.346, 19.475]]}, "structure_relaxed_in_r2scan": {"lattice_angstrom": [[6.769, 4.786, 0.0], [-6.769, 4.786, 0.0], [3.083, -1.03, 35.403]], "species": ["Cu", "Cu", "Cu", "Cu", "Cu", "Y", "Cu", "Y", "Y", "Cu", "As", "As", "Y", "B", "Y", "Y", "As", "B", "Y", "As", "B", "As", "B", "B", "As", "As", "As", "B", "As", "As", "B", "B", "As", "B", "As", "B", "B", "As", "B", "As", "B", "As", "B", "As", "B", "As", "B", "As", "B", "As", "B", "As", "B", "As", "B", "As", "B", "As", "B", "As", "B", "As", "B", "As", "B", "As", "B", "As", "B", "As", "B", "As", "B", "As", "B", "As", "B", "As", "B", "As", "B", "As", "B", "As", "B", "As", "B", "As", "B", "As", "B", "As", "B", "B", "B", "As", "B", "As", "As", "As", "As", "B", "B", "As", "As", "As", "B", "B", "B", "Y", "As", "As", "As", "Y", "Y", "Cu", "Cu", "Cu", "As", "Y", "Y", "Y", "Cu", "Cu", "Cu", "Cu", "Cu", "Cu", "Cu", "Cu", "Cu", "Cu", "Cu", "Cu", "Y", "Y", "Y", "Y", "Y", "Y", "Cu", "Cu", "Cu", "Cu", "Cu", "Cu"], "cartesian_positions_angstrom": [[0.547, 5.562, -14.684], [5.013, 5.483, -14.72], [-4.04, 5.529, -14.76], [-1.676, 6.598, -14.433], [2.824, 6.403, -14.054], [2.64, 3.45, -14.071], [0.42, 1.588, -14.019], [-1.698, 3.761, -13.812], [0.614, 8.344, -13.677], [-1.802, 6.542, -12.116], [-3.697, 2.912, -11.965], [0.409, 2.986, -11.959], [4.584, 5.222, -11.794], [2.406, 3.667, -11.651], [-4.384, 5.737, -11.136], [0.834, 5.818, -11.065], [-0.09, 8.494, -10.438], [-1.764, 7.159, -10.155], [-1.702, 3.577, -9.877], [3.245, 3.393, -9.88], [-3.397, 4.872, -8.488], [5.052, 5.869, -8.524], [0.039, 4.86, -8.49], [0.007, 9.524, -8.504], [1.735, 6.01, -8.438], [1.678, 1.189, -8.401], [-1.662, 6.07, -8.38], [3.329, 4.722, -8.324], [-3.377, 3.599, -6.826], [-0.006, 3.596, -6.828], [-1.696, 2.37, -6.817], [1.709, 7.192, -6.765], [0.019, 8.363, -6.777], [1.672, 2.402, -6.742], [3.376, 3.563, -6.669], [-1.682, 7.211, -6.676], [-3.378, 4.785, -5.092], [1.693, 5.988, -5.077], [0.002, 0.006, -5.085], [-1.684, 5.966, -5.054], [-0.002, 4.78, -5.091], [-1.691, 1.202, -5.09], [3.382, 4.802, -5.041], [-5.082, 5.975, -5.071], [-1.692, 7.18, -3.384], [-3.384, 3.59, -3.384], [1.692, 2.393, -3.384], [0.0, 8.376, -3.384], [1.692, 7.18, -3.384], [0.0, 3.59, -3.384], [-1.692, 2.393, -3.384], [3.384, 3.59, -3.384], [-6.769, 4.786, -1.692], [-1.692, 5.983, -1.692], [3.384, 4.786, -1.692], [-5.077, 5.983, -1.692], [-3.384, 4.786, -1.692], [1.692, 5.983, -1.692], [0.0, 4.786, -1.692], [-1.692, 1.197, -1.692], [1.692, 2.393, 0.0], [0.0, 8.376, 0.0], [-1.692, 2.393, 0.0], [3.384, 3.59, 0.0], [-1.692, 7.18, 0.0], [-3.384, 3.59, 0.0], [1.692, 7.18, 0.0], [0.0, 3.59, 0.0], [3.384, 4.786, 1.692], [-5.077, 5.983, 1.692], [0.0, 4.786, 1.692], [-1.692, 1.197, 1.692], [-6.769, 4.786, 1.692], [-1.692, 5.983, 1.692], [-3.384, 4.786, 1.692], [1.692, 5.983, 1.692], [-1.692, 2.393, 3.384], [3.384, 3.59, 3.384], [1.692, 7.18, 3.384], [0.0, 3.59, 3.384], [1.692, 2.393, 3.384], [0.0, 8.376, 3.384], [-1.692, 7.18, 3.384], [-3.384, 3.59, 3.384], [-0.011, 4.792, 5.088], [-1.691, 1.202, 5.065], [-3.392, 4.783, 5.077], [1.679, 5.981, 5.074], [3.382, 4.812, 5.073], [-5.076, 5.988, 5.072], [-0.0, 0.007, 5.082], [-1.702, 5.985, 5.062], [1.72, 2.474, 6.704], [-1.706, 7.206, 6.716], [-1.694, 2.386, 6.749], [-0.005, 8.369, 6.774], [1.66, 7.15, 6.77], [3.397, 3.624, 6.766], [-3.417, 3.552, 6.761], [-0.026, 3.6, 6.807], [-1.687, 1.227, 8.461], [-6.748, 4.846, 8.415], [-3.414, 4.773, 8.385], [-1.779, 6.05, 8.39], [1.634, 1.355, 8.426], [1.629, 5.975, 8.513], [3.38, 4.82, 8.464], [-0.116, 4.814, 8.513], [-4.084, 4.899, 9.913], [-3.35, 2.418, 10.435], [0.748, 8.887, 10.295], [-0.566, 3.966, 10.458], [3.54, 4.108, 10.472], [-1.028, 6.877, 10.977], [1.489, 2.1, 11.247], [5.631, 5.138, 11.462], [1.442, 5.041, 11.422], [-3.012, 5.024, 11.614], [-3.25, 3.164, 13.23], [3.571, 4.221, 13.374], [-5.858, 4.348, 13.484], [-0.628, 4.348, 13.413], [-3.242, 6.117, 13.71], [-1.135, 1.504, 13.644], [1.391, 6.303, 13.526], [-1.002, 7.039, 14.286], [1.297, 2.257, 14.39], [3.441, 6.509, 15.03], [1.431, 4.509, 15.497], [5.656, 4.448, 15.584], [-3.275, 4.292, 15.519], [-5.494, 5.249, 16.41], [-1.009, 5.185, 16.294], [3.532, 5.11, 16.824], [-3.187, 7.088, 16.476], [1.078, 7.202, 16.481], [-0.929, 2.369, 16.51], [1.238, 4.294, 18.448], [5.752, 4.374, 18.608], [-3.212, 4.321, 18.597], [3.472, 6.263, 18.956], [1.269, 1.435, 18.756], [-0.989, 6.242, 18.575], [-3.271, 7.163, 19.406], [1.238, 7.267, 19.31], [-0.971, 2.352, 19.465]]}}], "notes_on_the_results": {"notes": ["in cell 1 the two interfaces together are rich in the semiconductor's anions, as the search could choose among a face's endings and add atoms; a real contact with fewer to draw on could have another barrier", "the chemical potentials given are in the middle of the range that the two crystals allow; the search could add or remove atoms at those, as if from a reservoir, and the interface energy includes what that gained; had the two crystals been their only source, with pure elements left over, the same cells would give about −0.1 J/m², or less if those elements reacted in turn", "at hole barriers under 0.23 eV the Fermi level is inside r²SCAN's own valence band, whose holes may hold the barrier up", "in its cell the two crystals have mixed, so the interface isn't abrupt: the barrier there is that of the mixed layer found, and not of the contact's own crystal and face, and the interface energy includes the heat of that reaction, as far as this thin cell and short search let it go"]}, "run_times": ["structure search with the learned potential PET-MAD (146 atoms): 768 s on 16 vCPUs (AMD EPYC).", "r²SCAN relaxation in our DFT code (146 atoms): 128 s on 16 vCPUs (AMD EPYC).", "r²SCAN single point in our DFT code (146 atoms): 882 s on 16 vCPUs (AMD EPYC)."]}